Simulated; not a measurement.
{"formula": "Pd8Ga2Ge", "space_group": "C2/m", "property": "orbital make-up of the electronic states", "method": {"name": "r²SCAN, with Löwdin's projections of the states", "program": "our DFT code", "known_error": "In our tests on 61 crystals, our DFT code and VASP agreed within 0.05 eV on a centre and 1 point on a share nine times in ten, but another choice of orbitals often changes a share by 10 to 60% of itself, and typically moves a centre by 0.1 eV, or by 0.3 for an early metal's d and 0.7 for a metal's p."}, "notes": ["Our DFT code projects the states on free atoms' orbitals, made orthogonal by Löwdin's method, and our own script averages over energy, so counts and shares are approximate.", "A shell's centre is the mean energy of the middle 80% of its filled states, over all its element's atoms, and its marks are the means around their 10% and 90% points. Its count includes its share of the bonds, so a formally empty shell has one too.", "Energies are from the Fermi level, and states are counted down to −12 eV, or −17 for Ga 4s, Ga 4p, Ge 4s and Ge 4p. A shell may have gaps between its marks, so its centre is a mean and needn't be a level. Weight in a distant band can pull a mark far out, and the centre too.", "Densities of states are of both spins, and are converged to about 5%, except beside narrow peaks and in dips. Those at the Fermi level are averaged over about 0.1 eV, so beside a steep edge they take in its tail.", "The rest of the states lies in shells that aren't named, such as most elements' outer s, or in no orbital, as between the atoms. Most metals' empty p shells aren't projected on, so their neighbours' counts and shares take in part of that weight."], "values": {"filled_shells": {"Pd 4d": {"electrons_per_atom": 9.3, "centre_eV": -2.83, "lower_mark_eV": -4.8, "upper_mark_eV": -1.1}, "Ga 4s": {"electrons_per_atom": 1.2, "centre_eV": -7.1, "lower_mark_eV": -8.5, "upper_mark_eV": -1.6}, "Ga 4p": {"electrons_per_atom": 2.0, "centre_eV": -3.82, "lower_mark_eV": -5.7, "upper_mark_eV": -0.8}, "Ge 4s": {"electrons_per_atom": 1.4, "centre_eV": -9.5, "lower_mark_eV": -10.4, "upper_mark_eV": -3.1}, "Ge 4p": {"electrons_per_atom": 2.6, "centre_eV": -4.16, "lower_mark_eV": -5.7, "upper_mark_eV": -0.9}}, "states_at_the_fermi_level_per_eV_per_atom": 0.34, "mean_states_per_eV_per_atom_in_ranges_from_the_fermi_level": {"−1.5 to 0 eV": 0.97, "−0.3 to 0 eV": 0.38, "0 to 0.3 eV": 0.32, "0 to 1.5 eV": 0.28}, "shares_at_the_fermi_level_percent": {"Pd 4d": 52, "Ga 4p": 18, "Ge 4p": 11, "Ga 4s": 4, "Ge 4s": 2, "the rest": 13}, "states_at_the_fermi_level_per_eV_per_atom_of_its_element": {"Pd 4d": 0.24, "Ga 4s": 0.083, "Ga 4p": 0.34, "Ge 4s": 0.079, "Ge 4p": 0.42}}, "structure": {"cell": {"a": 15.256, "b": 4.068, "c": 5.595, "beta": 106.19}, "sites": [["Pd", "4i", 0.0984, 0, 0.4445], ["Pd", "4i", 0.1577, 0, 0.9689], ["Pd", "4i", 0.2886, 0, 0.6914], ["Pd", "4i", 0.4758, 0, 0.2378], ["Ga", "4i", 0.3173, 0, 0.2811], ["Ge", "2a", 0, 0, 0]], "relaxed_in": "r²SCAN", "starting_structure": "a calculated one from the Alexandria database"}, "ground_state": {"method": "r²SCAN", "program": "our DFT code", "energy_above_hull_meV_per_atom": 31, "magnetic_order": "none"}, "notes_on_the_results": {"notes": ["Within 1.5 eV of the Fermi level the density of states, per eV and atom and averaged over about 0.1 eV, is highest (1.74) at −1.30 eV. Within 1.5 eV of the Fermi level it is lowest (0.21) at +1.25 eV."]}, "run_times": {"this_property": ["Our DFT code, r²SCAN single point with density of states (11 atoms, 567 k-points, 3,468-point k-mesh for the density of states): 77 s on 16 vCPUs (AMD EPYC)."]}}